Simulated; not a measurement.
{"formula": "Ba3Rh4In4", "space_group": "I-43m", "property": "plasma frequency and Fermi velocity", "method": {"name": "r²SCAN", "program": "The DFT code and BoltzTraP2 26.3.1", "known_error": "In our tests on 28 metals, its plasma frequencies missed the measured ones by 13% in the median and were mostly too high, most of all in the magnets Fe and FeSn, at 1.7 and 2.6 times the measured."}, "notes": ["BoltzTraP2 interpolated the bands from 195 irreducible k-points. The sums over the Fermi surface are at 300 K, without spin–orbit coupling. The plasma frequency is Drude's, unscreened. All electrons are taken to have one mean free path λ, which isn't calculated. Correlations that make electrons heavier are left out."], "structure": {"cell": {"a": 8.284}, "sites": [["Ba", "6b", 0, 0.5, 0.5], ["Rh", "8c", 0.1176, 0.1176, 0.1176], ["In", "8c", 0.3028, 0.3028, 0.3028]], "relaxed_in": "r²SCAN", "starting_structure": "a calculated one from the Open Quantum Materials Database"}, "values": {"plasma_frequency_eV": 2.49, "rms_fermi_velocity_1e5_m_per_s": 2.75, "resistivity_times_mean_free_path_1e-16_ohm_m2": 25.1}, "ground_state": {"method": "r²SCAN", "program": "dft", "energy_above_hull_meV_per_atom": 0, "magnetic_order": "none"}, "notes_on_the_results": {"notes": ["On their own k-mesh, these sums have 0.81 states per eV and atom at the Fermi level."]}, "run_times": {"this_property": ["r²SCAN single point with band energies, 2 runs (11 atoms, 6×6×6 k-mesh): 20 s (bands at 20 k-points) and 24 s (bands at 35 k-points) on 4 vCPUs (AMD EPYC).", "r²SCAN single point with band energies, 5 runs (11 atoms, 6×6×6 k-mesh): from 15 s (bands at 84 k-points) to 53 s (bands at 320 k-points) on 16 vCPUs (AMD EPYC), summing to 2.8 min.", "BoltzTraP2, band interpolation and Boltzmann transport, 4 runs (11 atoms, 5 bands): from 3 s (20 irreducible k-points) to 4 s (195 irreducible k-points) on 4 vCPUs (AMD EPYC), summing to 15 s.", "Together these used 48 vCPU-minutes."]}}